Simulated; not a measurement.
{"formula": "Ni9GaSi2", "space_group": "P4/mmm", "property": "Bader charges", "method": {"name": "r²SCAN, with Bader's analysis of the density", "program": "our DFT code", "known_error": "In our tests on over 100 crystals, our DFT code's and VASP's mean charges of an element differed by 0.01 e in the median, and by about 0.3 e at most, in perchlorates, where our DFT code's match a calculation with all the electrons."}, "notes": ["A Bader charge is not an oxidation state: in a salt it's usually smaller, and in an alloy it also counts how the atoms share the space.", "Our own script averages the atoms' charges, and gives any maximum of the density on a bond between two like atoms of a non-metal or metalloid to those atoms.", "Electrons between the atoms, as in an electride, count as an atom's unless the density has a maximum there."], "caution": "The crystal's structure or ground state is in some doubt; see the notes after the results.", "values": {"mean_charges_e": {"Ni": -0.15, "Ga": 0.46, "Si": 0.46}, "mean_basin_volumes_Å3": {"Ni": 10.6, "Ga": 10.8, "Si": 10.7}}, "structure": {"cell": {"a": 3.49, "c": 10.467}, "sites": [["Ni", "1a", 0, 0, 0], ["Ni", "2e", 0, 0.5, 0.5], ["Ni", "2g", 0, 0, 0.3367], ["Ni", "4i", 0, 0.5, 0.1731], ["Ga", "1c", 0.5, 0.5, 0], ["Si", "2h", 0.5, 0.5, 0.3336]], "relaxed_in": "r²SCAN", "starting_structure": "a calculated one from the Alexandria database"}, "ground_state": {"method": "r²SCAN", "program": "our DFT code", "energy_above_hull_meV_per_atom": 0, "magnetic_order": "ferromagnetic"}, "notes_on_the_results": {"notes": ["The remaining notes are on the crystal's structure and ground state.", "DFT often gives a metal weak moments that the real one lacks, so this one's may not be real."]}, "run_times": {"this_property": ["Our DFT code, r²SCAN single point with Bader charges (12 atoms, 726 k-points, spin-polarised): 39 s on 16 vCPUs (AMD EPYC)."]}}